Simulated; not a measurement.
{"formula": "HgMnIO6", "space_group": "C2", "property": "orbital make-up of the electronic states", "method": {"name": "r²SCAN, with Löwdin's projections of the states", "program": "our DFT code", "known_error": "In our tests on 61 crystals, our DFT code and VASP agreed within 0.05 eV on a centre and 1 point on a share nine times in ten, but another choice of orbitals often changes a share by 10 to 60% of itself, and typically moves a centre by 0.1 eV, or by 0.3 for an early metal's d and 0.7 for a metal's p."}, "notes": ["Our DFT code projects the states on free atoms' orbitals, made orthogonal by Löwdin's method, and our own script averages over energy, so counts and shares are approximate.", "A shell's centre is the mean energy of the middle 80% of its filled states, over all its element's atoms, and its marks are the means around their 10% and 90% points. Its count includes its share of the bonds, so a formally empty shell has one too.", "What a shell has below the lowest energy that is counted, as in the 2s bands of N, O and F, is left out, so its count can be short.", "Energies are from the Fermi level, and states are counted down to −12 eV, or −17 for Hg 5d. A shell may have gaps between its marks, so its centre is a mean and needn't be a level. Weight in a distant band can pull a mark far out, and the centre too.", "Densities of states are of both spins, and are converged to about 5%, except beside narrow peaks and in dips. Those at the Fermi level are averaged over about 0.1 eV, so beside a steep edge they take in its tail.", "The rest of the states lies in shells that aren't named, such as most elements' outer s, or in no orbital, as between the atoms. Most metals' empty p shells aren't projected on, so their neighbours' counts and shares take in part of that weight.", "These states are calculated without spin–orbit coupling, which would split Hg 5d and I 5p.", "The remaining notes are on the crystal's structure and ground state.", "Without a U, r²SCAN can turn an insulating oxide or halide with moments into a metal.", "r²SCAN can give a metal moments that are too large, or that the real one lacks, and can choose the wrong order."], "caution": "Some of these results are doubtful; see the notes after them.", "values": {"filled_shells": {"Hg 5d": {"electrons_per_atom": 9.9, "centre_eV": -6.07, "lower_mark_eV": -7.1, "upper_mark_eV": -3.7}, "Mn 3d": {"electrons_per_atom": 4.9, "centre_eV": -3.47, "lower_mark_eV": -6.2, "upper_mark_eV": -0.9}, "I 5p": {"electrons_per_atom": 1.4, "centre_eV": -7.98, "lower_mark_eV": -8.6, "upper_mark_eV": -5.1}, "O 2p": {"electrons_per_atom": 4.9, "centre_eV": -4.31, "lower_mark_eV": -7.6, "upper_mark_eV": -2.2}}, "states_at_the_fermi_level_per_eV_per_atom": 0.092, "mean_states_per_eV_per_atom_in_ranges_from_the_fermi_level": {"−1.5 to 0 eV": 0.074, "−0.3 to 0 eV": 0.37, "0 to 0.3 eV": 0.022, "0 to 1.5 eV": 0.13}, "shares_at_the_fermi_level_percent": {"Mn 3d": 48, "O 2p": 42, "I 5p": 1, "Hg 5d": 1, "the rest": 8}, "states_at_the_fermi_level_per_eV_per_atom_of_its_element": {"Hg 5d": 0.007, "Mn 3d": 0.4, "I 5p": 0.01, "O 2p": 0.058}}, "structure": {"cell": {"a": 5.316, "b": 8.752, "c": 4.923, "beta": 89.39}, "sites": [["Hg", "2a", 0, 0, 0], ["Mn", "2b", 0, 0.3296, 0.5], ["I", "2b", 0, 0.6656, 0.5], ["O", "4c", 0.1212, 0.4983, 0.2862], ["O", "4c", 0.1607, 0.8048, 0.2725], ["O", "4c", 0.1934, 0.1771, 0.2985]], "relaxed_in": "r²SCAN", "starting_structure": "a calculated one from the Alexandria database"}, "ground_state": {"method": "r²SCAN", "program": "our DFT code", "energy_above_hull_meV_per_atom": 87, "magnetic_order": "antiferromagnetic", "kind_of_order_is_decided_in_this_method": false}, "notes_on_the_results": {"notes": ["Averaged over about 0.1 eV, the curve that gives the ranges' means has 0.240 at its own Fermi level, so the figures at the Fermi level depend much on how the states are smeared and sampled.", "Within 1.5 eV of the Fermi level the density of states, per eV and atom and averaged over about 0.1 eV, is highest (0.43) at −0.10 eV. It stays above half of that from −0.23 to +0.03 eV. Unaveraged, it is under 0.002, as in a gap or a very light band, from about −1.50 to −0.35 eV.", "The remaining notes are on the crystal's structure and ground state.", "The magnetic order is undecided, since the lowest states are too close to rank with confidence."]}, "run_times": {"this_property": ["Our DFT code, r²SCAN single point with density of states (18 atoms, 288 k-points, 1,500-point k-mesh for the density of states, spin-polarised): 6.9 min on 16 vCPUs (Intel Xeon)."]}}